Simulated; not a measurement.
{"formula": "ZrNi", "space_group": "Cmcm", "property": "relaxed structure and ground state", "method": {"name": "PBEsol", "program": "VASP 6.6.1", "in_general": "The crystal is relaxed with density functional theory in VASP, a plane-wave PAW code, using PBEsol, a GGA functional, with spin. DFT starts from a learned potential's guess (PET-MAD or PET-OMat) where that lies near the starting structure, and from the starting structure too where the guess goes far. A few collinear magnetic orders are tried wherever a moment survives, and the relaxation keeps the starting symmetry unless such an order lowers it. All this is at 0 K, for perfectly ordered crystals, without zero-point energy, spin–orbit coupling, a Hubbard U or long-range dispersion forces. VASP gives the energies, forces and stresses, and our own optimiser moves the atoms and the cell, with the stress corrected for the finite cutoff."}, "values": {"volume_Å3_per_atom": 16.17, "density_g_per_cm3": 7.7, "formation_energy_eV_per_atom": -0.48, "band_gap_eV": 0.0, "magnetic_order": "none"}, "structure": {"cell": {"a": 3.26, "b": 9.877, "c": 4.016}, "sites": [["Zr", "4c", 0, 0.1389, 0.25], ["Ni", "4c", 0, 0.4171, 0.25]], "relaxed_in": "PBEsol", "starting_structure": "a measured one from the Crystallography Open Database", "before_relaxation": {"space_group": "Cmcm", "cell": {"a": 3.268, "b": 9.937, "c": 4.101}, "sites": [["Zr", "4c", 0, 0.1391, 0.25], ["Ni", "4c", 0, 0.4183, 0.25]]}}, "measured": ["Measured at an unlisted temperature: a = 3.268 Å, b = 9.937 Å and c = 4.101 Å (Kirkpatrick et al., Acta Crystallographica 15, 252, 1962; COD 2310219). The relaxed volume is 2.9% smaller. In the measured cell, the relaxed fractional coordinates put every atom within 0.02 Å of its measured place."], "notes_on_the_results": {"notes": ["Relaxed ZrNi: space group Cmcm, 4 atoms in the primitive cell, 16.17 Å³ per atom, 7.70 g/cm³", "Neighbours: Zr has 7 Ni (4 at 2.65, 2 at 2.73 and 1 at 2.75 Å) and 8 Zr (2 at 3.26, 4 at 3.39 and 2 at 3.40 Å). Ni has 2 Ni at 2.59 Å and 7 Zr (4 at 2.65, 2 at 2.73 and 1 at 2.75 Å).", "Formation energy: −0.480 eV per atom, from hcp Zr (space group P6_3/mmc) and ferromagnetic fcc Ni (space group Fm-3m).", "Magnetism: no moments. No lower state came from starting with parallel spins.", "Band gap (PBEsol): none, so it is a metal. The density of states at the Fermi level, averaged over about 0.1 eV, is 0.65 per eV per atom."]}, "run_times": {"this_calculation": ["VASP, PBEsol single point, 3 runs (4 atoms, light settings): from 18 s (72 k-points, spin-polarised) to 25 s (420 k-points, spin-polarised) on 16 vCPUs, summing to 65 s.", "The learned potential PET-OMat, finite-difference Hessian to precondition DFT's relaxation, 2 runs (4 atoms): 11 to 15 s each on 4 vCPUs (Intel Xeon).", "VASP, PBEsol relaxation, 2 runs (4 atoms, 3 steps): 59 s (270 k-points) and 3.5 min (1,728 k-points) on 16 vCPUs (AMD EPYC).", "VASP, PBEsol single point with band energies (4 atoms, 672 k-points, bands at 268 k-points): 83 s on 16 vCPUs (AMD EPYC).", "Together these used 1.9 vCPU-hours."]}}